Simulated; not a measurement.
{"formula": "La2CoMnO6", "space_group": "R-3", "property": "magnetic ground state among collinear orders", "method": {"name": "r²SCAN+U (U = 2.3 eV on Co and 1.7 eV on Mn)", "program": "dft", "known_error": "On oxides and halides with a U in our tests, it told rightly whether a magnet has a net moment or is an antiferromagnet in 158 of 184, missed measured ordered moments by 0.3 μB on average, and gave an order to 10 of 11 that really have none. Its competing phases and elements may have used any of our builds. Put on one zero, their energies agreed within 0.13 meV per atom in nine of ten, but about one magnetic run in fifty ended in another state."}, "notes": ["The moments are spins alone, and a site's is that within a sphere whose radius is about 0.4 of its atom's shortest bond.", "In our tests on oxides, the gap in r²SCAN with a U missed measured ones by 0.5 eV on average, and was about as often too wide as too narrow."], "caution": "Some of these results are doubtful; see the notes after them.", "values": {"magnetic_order": "ferromagnetic", "kind_of_order_is_decided_in_this_method": true, "net_moment_μB_per_formula_unit": 6.0, "magnetisation_T": 0.59, "site_moments_μB": {"Co": 2.52, "Mn": 2.76}, "list_of_orders": [{"order": "parallel spins", "energy_meV_per_magnetic_atom": 0}, {"order": "spins opposed in 1/6 of the Co–Mn pairs at 3.89 Å and 1/3 of the Co–Co pairs at 5.47 Å", "energy_meV_per_magnetic_atom": 13.9}, {"order": "spins opposed in 1/3 of the Co–Mn pairs at 3.89 Å and 2/3 of the Co–Co pairs at 5.47 Å", "energy_meV_per_magnetic_atom": 31}, {"order": "Co opposed to Mn (spins opposed in all of the Co–Mn pairs at 3.89 Å and none of the Co–Co pairs at 5.47 Å)", "energy_meV_per_magnetic_atom": 100}]}, "measured": ["Measured on La2MnCoO6 (P21/c): saturation moment per atom 0.568 μB (powder, 5 K, vibrating-sample magnetometry at 5 T)."], "structure": {"cell": {"a": 5.541, "c": 13.311}, "sites": [["La", "6c", 0, 0, 0.2511], ["Co", "3a", 0, 0, 0], ["Mn", "3b", 0, 0, 0.5], ["O", "18f", 0.0142, 0.444, 0.2481]], "relaxed_in": "r²SCAN+U (U = 2.3 eV on Co and 1.7 eV on Mn)", "starting_structure": "a calculated one from the Open Quantum Materials Database"}, "ground_state": {"method": "r²SCAN+U", "program": "dft", "energy_above_hull_meV_per_atom": 0}, "notes_on_the_results": {"notes": ["By their coarse meshes of k-points, the list's energies can be several meV off.", "The pairs that O bridges at over 140° are Co–O–Mn at 3.89 Å (160°).", "This is the lowest state found from nine collinear starts. The list's distances and energies, per Co or Mn atom, are from rougher runs with fewer k-points, on the structure relaxed from parallel spins. With the two compared states relaxed and with the full k-points, the best other state of short period (spins opposed in 1/3 of the Co–Mn pairs at 3.89 Å and 2/3 of Co–Co at 5.47 Å) lies 22 meV per Co or Mn atom higher. An order that turns over less often, as with two layers up and two down, or unevenly, as with one spin in four, lies closer to parallel spins, at +10.5 meV per Co or Mn atom with the full k-points, but isn't counted as the best other state. The list leaves out further states, from +43 up.", "The best other state, which lay at +31 meV per Co or Mn atom in the rougher runs, has relaxed into a structure that differs from the ground state's by a strain of up to 1.6% and shifts of up to 0.27 Å. A start with parallel spins that is relaxed from there reaches no clearly lower form.", "The electrons with a U may settle in several states, and this is the lowest that a search found in this cell. A run that starts from free atoms' orbitals, with high parallel spins, ends instead in a metal. That lies 79 meV per atom above the lowest state that a search of the orbitals finds, with both on a starting guess that a learned potential had relaxed and DFT hadn't."]}}